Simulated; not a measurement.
{"formula": "Sr2YAlS5", "space_group": "Cmc2_1", "property": "Seebeck coefficient against doping and temperature", "of": {"carriers": "electrons"}, "method": {"name": "Boltzmann equation at a constant relaxation time, on r²SCAN's bands with spin–orbit coupling", "program": "The DFT code and BoltzTraP2 26.3.1", "known_error": "In our only tests with gaps over 1 eV in r²SCAN, on three oxides and TiCoSb, whose gaps reach 2.2 eV, it fell short of all 14 measured coefficients, typically by a third. Our checks add no k-points between the lines that a note describes, so a value can occasionally be off by several times what they show, above all where many bands cross near an edge, as in a supercell."}, "notes": ["Each mass is that of one parabolic band with as many electrons and the same conductivity or Seebeck coefficient.", "While one sign of carrier conducts, the coefficient depends on how the relaxation time changes with energy, and not on its length. The second set of values has scattering in proportion to the density of states, which in doped crystals missed measurements by more, nearly always falling short, and sometimes had the wrong sign.", "The highest power factor is sought among the dopings of 10¹⁷ to 10²¹ per cm³ that give the coefficient the carriers' own sign, and leave the Fermi level within 0.5 eV of the gap.", "Doping only moves the Fermi level in the static crystal's bands, which is crude at 10²¹ per cm³. Phonon drag and polarons are left out, and whether the crystal can be so doped or so heated isn't calculated.", "The remaining notes are on the crystal's structure and ground state.", "The gap in r²SCAN is typically 20 to 30% too narrow, by our tests."], "caution": "Some of these results are doubtful; see the notes after them.", "structure": {"cell": {"a": 3.943, "b": 17.657, "c": 12.423}, "sites": [["Sr", "4a", 0, 0.1146, 0], ["Sr", "4a", 0, 0.1262, 0.3548], ["Y", "4a", 0, 0.2066, 0.6523], ["Al", "4a", 0, 0.4437, 0.253], ["S", "4a", 0, 0.0427, 0.6549], ["S", "4a", 0, 0.2935, 0.0056], ["S", "4a", 0, 0.3196, 0.3066], ["S", "4a", 0, 0.3547, 0.6745], ["S", "4a", 0, 0.4975, 0.9086]], "relaxed_in": "r²SCAN", "starting_structure": "a calculated one from the Alexandria database"}, "values": {"net_doping_per_cm3": [1e+18, 1e+19, 1e+20, 1e+21], "seebeck_coefficient_microvolt_per_K": {"300 K": [-430, -238, -87, null], "600 K": [-525, -329, -150, -35], "900 K": [-578, -381, -192, -52]}, "seebeck_coefficient_with_scattering_by_density_of_states_microvolt_per_K": {"300 K": [-379, -189, -49, null], "600 K": [-470, -275, -106, 2], "900 K": [-526, -329, -149, -14]}, "seebeck_coefficient_by_axis_microvolt_per_K": {"a": {"300 K": [-433, -241, -91, null], "600 K": [-531, -335, -156, -48], "900 K": [-586, -389, -201, -68]}, "b": {"300 K": [-417, -223, -56, null], "600 K": [-485, -288, -96, -22], "900 K": [-520, -322, -126, -16]}, "c": {"300 K": [-430, -238, -89, null], "600 K": [-526, -330, -151, -6], "900 K": [-577, -379, -189, -15]}}, "conductivity_over_relaxation_time_1e18_per_ohm_m_s": {"300 K": [0.054, 0.54, 5.0, null], "600 K": [0.05, 0.5, 4.8, 34], "900 K": [0.047, 0.47, 4.5, 34]}, "conductivity_over_relaxation_time_by_axis_1e18_per_ohm_m_s": {"a": {"300 K": [0.086, 0.86, 8.3, null], "600 K": [0.084, 0.83, 8.1, 70], "900 K": [0.081, 0.81, 7.9, 70]}, "b": {"300 K": [0.018, 0.17, 1.3, null], "600 K": [0.013, 0.13, 1.0, 1.6], "900 K": [0.01, 0.098, 0.78, 1.6]}, "c": {"300 K": [0.058, 0.57, 5.4, null], "600 K": [0.054, 0.54, 5.2, 32], "900 K": [0.051, 0.51, 4.9, 30]}}, "fermi_level_above_the_conduction_band_bottom_eV": {"300 K": [-0.06, 0.0, 0.12, null], "600 K": [-0.18, -0.06, 0.1, 0.5], "900 K": [-0.33, -0.15, 0.06, 0.48]}, "conductivity_mass_in_electron_masses": {"300 K": [0.52, 0.53, 0.56, null], "600 K": [0.56, 0.56, 0.59, 0.82], "900 K": [0.6, 0.6, 0.62, 0.84]}, "seebeck_mass_in_electron_masses": {"300 K": [0.61, 0.62, 0.66, null], "600 K": [0.64, 0.64, 0.66, 0.58], "900 K": [0.64, 0.64, 0.64, 0.58]}, "highest_power_factor_over_relaxation_time_1e10_W_per_m_K2_s": {"300 K": 4.0, "600 K": 11, "900 K": 17}, "doping_at_that_power_factor_per_cm3": {"300 K": 5e+19, "600 K": 1e+20, "900 K": 2e+20}, "seebeck_coefficient_at_that_power_factor_microvolt_per_K": {"300 K": -120, "600 K": -142, "900 K": -155}, "gap_of_these_bands_eV": 2.56}, "ground_state": {"method": "r²SCAN", "program": "dft", "energy_above_hull_meV_per_atom": 20, "magnetic_order": "none"}, "notes_on_the_results": {"notes": ["The bands have a gap of 2.56 eV, against a gap of 2.57 eV without spin–orbit coupling.", "The sums count the calculated bands' states within 1.2 eV of the band edges, with BoltzTraP2's limit on the Fermi function's argument (fd._FD_XMAX) set to 60. For the second set, our script finds the mean squared velocity at each energy in bins of 0.005 meV, on up to eight randomly shifted k-meshes.", "BoltzTraP2 interpolated the bands from 259 k-points that symmetry leaves distinct, and misses further points near the edges by about 1 meV. The crystal's lattice planes lie up to 12.4 Å apart, so each k-point near a band edge was put on a line of 12 across the zone, at right angles to those planes. As a check, the sums were repeated with lines of half as many, and with a Fourier series that is smoother from one line to the next, each time with other random shifts. That changes the given tables of Seebeck coefficients and conductivities by 4% or less, with a coefficient's size taken as at least 86 μV/K and at most 500.", "A null Seebeck coefficient at one doping is where the Fermi level would lie over 0.5 eV beyond the gap, which wasn't calculated.", "The values without an axis are for grains of all orientations side by side. It can conduct under 5% as well along b as it does at best, so the coefficient there is of little use."]}, "run_times": {"this_property": ["r²SCAN+SOC single point with band energies, 3 runs (18 atoms, 24 k-points): from 52 s (bands at 28 k-points) to 95 s (bands at 41 k-points) on 16 vCPUs, summing to 3.5 min.", "r²SCAN+SOC single point with band energies (18 atoms, 24 k-points, bands at 150 k-points): 4.8 min on 16 vCPUs (Intel Xeon).", "BoltzTraP2, band interpolation and Boltzmann transport, 3 runs (18 atoms, 36 bands): from 22 s (190 irreducible k-points) to 25 s (259 irreducible k-points) on 4 vCPUs (AMD EPYC), summing to 70 s.", "Together these used 2.3 vCPU-hours."]}}